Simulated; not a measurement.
{"formula": "RbK2Rh3F12", "space_group": "R-3m", "property": "spin–orbit splittings at the band edges", "method": {"name": "r²SCAN with spin–orbit coupling", "program": "dft", "known_error": "In our tests on 11 semiconductors with no atom heavier than tellurium, r²SCAN's split-off energies were typically 5% under the measured ones (in Carrier and Wei, arXiv:cond-mat/0403409), while its gaps are usually too narrow, and its spin splittings have had only one test against measurement (Sakano et al., arXiv:1205.3005)."}, "notes": ["The bands, and so the gap, were made self-consistent with spin–orbit coupling, with no atom moved.", "The crystal has an inversion, which with time reversal keeps every level twofold, so no band's spins are split.", "Coordinates of k are in the reciprocal axes of the conventional cell.", "The remaining notes are on the crystal's structure and ground state.", "In our tests on compounds of Rh, Ir, Pd, Pt or Au with oxygen or a halogen, the gap in r²SCAN was typically 30 to 50% narrower than HSE06's, which may itself be too wide."], "caution": "Some of these results are doubtful; see the notes after them.", "structure": {"cell": {"a": 7.332, "c": 18.406}, "sites": [["Rb", "3a", 0, 0, 0], ["K", "6c", 0, 0, 0.3737], ["Rh", "9d", 0.5, 0, 0.5], ["F", "18h", 0.1357, 0.8643, 0.1435], ["F", "18h", 0.1359, 0.8641, 0.7292]], "relaxed_in": "r²SCAN", "starting_structure": "a calculated one from the Alexandria database"}, "values": {"r²SCAN_gap_without_the_coupling_eV": 1.5, "r²SCAN_gap_with_the_coupling_eV": 1.39, "valence_top_at": "zone-boundary point k = (0, 0, 1.5)", "conduction_bottom_at": "Γ", "valence_spin_splitting_meV": 0, "valence_spin_splitting_coefficient_α_eV_Å": 0, "conduction_spin_splitting_meV": 0, "conduction_spin_splitting_coefficient_α_eV_Å": 0}, "ground_state": {"method": "r²SCAN", "program": "dft", "energy_above_hull_meV_per_atom": 26, "magnetic_order": "none"}, "notes_on_the_results": {"notes": ["Without the coupling, the valence edge at the zone-boundary point k = (0, 0, 1.5) has three levels within 68 meV. With it, the second pair of levels there lies 101 meV lower than the first, and the third 147 meV lower. The closest fit to one threefold level has a split-off energy of 109 meV, with the reverse of the coupling's sign in p orbitals. That doesn't count as a value, since without the coupling another level lies only 180 meV beyond them, and may be among those pairs.", "Without the coupling, the conduction edge isn't a threefold level that lies clear of the other bands, so it gets no split-off energy."]}, "run_times": {"this_property": ["r²SCAN+SOC single point with band energies (18 atoms, 50 k-points, with a search for the band edges over many further k-points): 26 s on 16 vCPUs (Intel Xeon)."]}}